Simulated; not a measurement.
{"material": "amorphous Hf₆₁Ta₃₉ oxide", "family": "amorphous high-κ oxides", "design": {"base": "Hf", "second": "Ta", "second_percent": 39, "third": null, "third_percent": 0, "fourth": null, "fourth_percent": 0, "nitrogen": 0}, "nominal_atomic_percent": {"Hf": 19.09, "O": 68.7, "Ta": 12.21}, "method": "The learned potential PET-MAD-S 1.6 cooled 6 melts of about 99 atoms (starting temperature 4400 to 4500 K) at 98 to 99 K/ps, with its pressure corrected to DFT's, to 45% of their starting temperature, and then to 300 K in a few ps. r²SCAN+rVV10 then relaxed each glass's atoms and volume at 0 K. Springs kept the hot anions from pairing. So fast a quench leaves more disorder than a real glass has, and the composition may really crystallise or unmix. VASP then calculated the cells in r²SCAN+rVV10 at one k-point, without spin. A cell counts as relaxed if no force is over 0.15 eV/Å. A learned potential proposes how the ions follow a strain or a field, and directions in which it slides are pinned. That can leave one cell's modulus a fifth too high. The moduli are Voigt's averages, an upper bound. Neighbours are counted within 1.32 times the cation's usual distance to its three nearest anions, and their means are over the cations. The mean bond length averages each kind of bond's median. The formation energy is from the elements' crystals and molecules, whose runs had their own cutoff and k-meshes, with no correction. The electrons' responses are plain r²SCAN's. The spectrum is of independent electrons on a finer mesh, with the empty bands raised by HSE06's shift. Tauc's line is fitted where α is 30,000 to 200,000 per cm, and no gap is given where it ends well below the cells' lowest transitions. The index is at 633 nm, from ε∞ in a finite field, with that spectrum's dispersion.", "check_against_measurements": {"summary": "Against measurements on dense films and bulk glasses of oxides and oxynitrides, this method's mean error, and its root-mean-square error in a change, were: density 1% low and 5% (45 cases); Young's modulus 18% low and 21% (29 cases); index 1% high and 3% (34 cases); dielectric constant κ 3% low and 37% (76 cases); Tauc gap 13% low and 23% (31 cases, and 1 with no value). Over amorphous materials of all sorts, they were 1% high and 2% for 50 bond lengths, and 1% high and 13% for 53 coordination numbers. No formation energy or thermal conductivity was compared.", "properties": {"density": {"bar": "met", "least_change_taken_as_resolved": "12%"}, "Young's modulus": {"bar": "missed, with an error in a change of 21% (23% among films), against a bar of 11% and 64% for predicting no change", "least_change_taken_as_resolved": "26%"}, "refractive index": {"bar": "missed, with an error in a change of 4.1% among films, against a bar of 3.5% and 19% for predicting no change", "least_change_taken_as_resolved": "7%"}, "dielectric constant κ": {"bar": "missed, with an error in a change of 37% (45% among films), against a bar of 15% and 90% for predicting no change", "least_change_taken_as_resolved": "57%"}, "Tauc gap": {"bar": "missed, with an error in a change of 23%, against a bar of 9% and 39% for predicting no change", "least_change_taken_as_resolved": "26%"}, "mean bond length": {"bar": "missed, with an error in a change of 2.7% among films, against a bar of 2% and 22% for predicting no change", "least_change_taken_as_resolved": "4%"}, "mean coordination number": {"bar": "missed, with an error in a change of 13% (15% among films), against a bar of 10% and 69% for predicting no change", "least_change_taken_as_resolved": "17%"}}}, "density_g_per_cm3": {"mean": 8.853, "standard_error": 0.098, "cells": 6}, "youngs_modulus_gpa": {"mean": 128.943, "standard_error": 6.25, "cells": 6}, "refractive_index": {"mean": 2.122, "standard_error": 0.013, "cells": 4}, "static_dielectric_constant": {"mean": 18.464, "standard_error": 0.402, "cells": 4}, "tauc_gap_ev": {"mean": 4.933, "standard_error": 0.085, "cells": 4}, "mean_coordination": {"mean": 6.247, "standard_error": 0.047, "cells": 6}, "mean_bond_length_angstrom": {"mean": 2.065, "standard_error": 0.003, "cells": 6}, "formation_energy_ev_per_atom": {"mean": -3.437, "standard_error": 0.006, "cells": 6}, "reuss_lower_bound_on_youngs_modulus_gpa": 119.957, "neighbours": {"Hf": {"O": {"number": 6.465, "median_distance_angstrom": 2.112}}, "O": {"Hf": {"number": 1.806, "median_distance_angstrom": 2.112}, "Ta": {"number": 1.042, "median_distance_angstrom": 1.984}}, "Ta": {"O": {"number": 5.903, "median_distance_angstrom": 1.984}}}, "spectrum": {"note": "Near and below the gap it includes the defect states that so fast a quench leaves.", "photon_energy_ev": [3.9, 4.4, 4.9, 5.4, 5.9, 6.4, 6.9, 7.4, 7.9], "epsilon_2": [0.0, 0.0, 0.04, 0.385, 1.443, 3.051, 4.335, 5.064, 5.346]}, "notes_on_the_results": {"remarks": ["HSE06's highest filled and lowest empty levels at Γ, which may be a defect's, lie 4.78, 4.75, 5.01, 4.73 eV apart in the cells. It puts the six levels on each side of the gap 1.09 eV further apart, on average, than r²SCAN does.", "Tauc's line is fitted to the cells' mean r²SCAN spectrum of independent electrons, raised by that much, where α is 30,000 to 200,000 cm⁻¹. α first reaches 10,000 cm⁻¹ at 5.10 eV and 100,000 cm⁻¹ at 5.70 eV.", "The cells' own indices are 2.089, 2.114, 2.140, 2.145, and those cells' mean density is 8.943 g/cm³."]}, "run_times": ["melt and quench on the learned potential PET-MAD-S 1.6, 3 runs (99 atoms): 5,055 to 5,628 s each on 4 vCPUs (Intel Xeon).", "r²SCAN+rVV10 relaxation in VASP, 6 runs (99 atoms): 286 to 4,307 s each on 16 vCPUs (AMD EPYC, Intel Xeon).", "r²SCAN response to a field in VASP, 4 runs (99 atoms): 1,259 to 1,703 s each on 16 vCPUs (AMD EPYC, Intel Xeon).", "r²SCAN+rVV10 force constants in VASP, 4 runs (99 atoms): 505 to 737 s each on 16 vCPUs (AMD EPYC, Intel Xeon).", "r²SCAN+rVV10 elastic constants in VASP, 6 runs (99 atoms): 683 to 1,536 s each on 16 vCPUs (AMD EPYC, Intel Xeon).", "HSE06 levels in VASP, 4 runs (99 atoms): 169 to 373 s each on 16 vCPUs (AMD EPYC, Intel Xeon).", "r²SCAN optical spectrum in VASP, 4 runs (99 atoms): 497 to 955 s each on 16 vCPUs (AMD EPYC).", "melt and quench on the learned potential PET-MAD-S 1.6 (with VASP's single points, to correct its pressure), 3 runs (99 atoms): 6,844 to 7,559 s each on 4 vCPUs (AMD EPYC)."]}